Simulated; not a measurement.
{"formula": "K4Mg3MnF12", "space_group": "Im-3m", "property": "orbital make-up of the electronic states", "method": {"name": "r²SCAN+U (U = 1.7 eV on Mn), with Löwdin's projections of the states", "program": "our DFT code", "known_error": "In our tests on eleven compounds of Cr to Ni, VASP's U, which acts on other orbitals than our DFT code's, gave the d states 1 to 9 points more of the valence edge, in one made the lowest empty state another band's, and moved the d states' centre up by up to 0.4 eV and the anion's p down by up to 0.6 in the five where those were compared, while another choice of orbitals often changes a share by 10 to 60% of itself."}, "notes": ["Our DFT code projects the states on free atoms' orbitals, made orthogonal by Löwdin's method, and our own script averages over energy, so counts and shares are approximate.", "A shell's centre is the mean energy of the middle 80% of its filled states, over all its element's atoms, and its marks are the means around their 10% and 90% points. Its count includes its share of the bonds, so a formally empty shell has one too.", "What a shell has below the lowest energy that is counted, as in the 2s bands of N, O and F, is left out, so its count can be short.", "Energies are from the valence-band top, and states are counted down to −12 eV, or −17 for K 3p. A shell may have gaps between its marks, so its centre is a mean and needn't be a level. Weight in a distant band can pull a mark far out, and the centre too.", "The U lowers the filled states of the shell that it acts on and raises the empty ones, so these figures depend on its size.", "The shares of the highest filled and the lowest empty state are means over any states that are degenerate with them. Those within 0.3 eV can differ, since a flatter band nearby can outweigh that state.", "The remaining notes are on the crystal's structure and ground state.", "In our tests on five chlorides and bromides, the gap in r²SCAN with a U was up to 1.5 eV too narrow. We have tested no fluoride, whose gap may be several eV too narrow.", "r²SCAN+U can choose the wrong magnetic order, or give one to a crystal that really has none."], "caution": "Some of these results are doubtful; see the notes after them.", "structure": {"cell": {"a": 8.07}, "sites": [["K", "8c", 0.25, 0.25, 0.25], ["Mg", "6b", 0, 0.5, 0.5], ["Mn", "2a", 0, 0, 0], ["F", "12d", 0.25, 0, 0.5], ["F", "12e", 0.2585, 0, 0]], "relaxed_in": "r²SCAN+U (U = 1.7 eV on Mn)", "starting_structure": "a calculated one from the Alexandria database"}, "values": {"filled_shells": {"K 3p": {"electrons_per_atom": 6.0, "centre_eV": -12.2, "lower_mark_eV": -12.3, "upper_mark_eV": -12.1}, "Mn 3d": {"electrons_per_atom": 5.1, "centre_eV": -1.61, "lower_mark_eV": -5.2, "upper_mark_eV": 0.0}, "F 2p": {"electrons_per_atom": 5.8, "centre_eV": -4.03, "lower_mark_eV": -5.4, "upper_mark_eV": -3.1}}, "shares_within_0.3_eV_of_the_valence_band_top_percent": {"Mn 3d": 72, "F 2p": 25, "the rest": 3}, "shares_within_0.3_eV_of_the_conduction_band_bottom_percent": {"F 2p": 2, "the rest": 98}, "shares_of_the_highest_filled_state_percent": {"Mn 3d": 72, "F 2p": 26, "the rest": 2}, "shares_of_the_lowest_empty_state_percent": {"F 2p": 1, "the rest": 99}, "other_spins_edge_below_the_valence_band_top_eV": 2.81, "other_spins_edge_above_the_conduction_band_bottom_eV": 0.27, "top_and_bottom_have_opposite_spins": false}, "ground_state": {"method": "r²SCAN+U", "program": "our DFT code", "energy_above_hull_meV_per_atom": 3, "magnetic_order": "ferromagnetic", "kind_of_order_is_decided_in_this_method": false}, "notes_on_the_results": {"notes": ["The highest energy at which K 3p holds most of the states is −12.06 eV, and the next band begins 5.40 eV above that.", "The rest of the states lies in shells that aren't named, such as most elements' outer s, or in no orbital, as between the atoms. At the conduction-band bottom it is so large that the named shells are a poor description. Most metals' empty p shells aren't projected on, so their neighbours' counts and shares take in part of that weight.", "The remaining notes are on the crystal's structure and ground state.", "The magnetic order is undecided, since the lowest states are too close to rank with confidence.", "The gap depends on the order: in r²SCAN+U and on the same k-points, another state, with opposed spins and no net moment, has a gap that is 0.13 eV wider."]}, "run_times": {"this_property": ["Our DFT code, r²SCAN+U single point with density of states (20 atoms, 5×5×5 k-mesh, 10×10×10 k-mesh for the density of states, spin-polarised): 29 s on 16 vCPUs (AMD EPYC)."]}}